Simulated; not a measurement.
{"defect": "a dangling bond on Si, backed by three N", "passivant": "Br", "place": "6.8 Å into the amorphous Si₃N₄ from interface 1, Si₃N₄ under SiO₂", "stack": "SiO₂ on Si₃N₄", "series": ["one dangling bond's passivants (at H91, a dangling bond on Si, backed by three N) in a stack of SiO₂ on Si₃N₄, by the passivant", "Br on the dangling bonds in a stack of SiO₂ on Si₃N₄"], "model": "The clean cell has 264 atoms and is 11.3 × 11.3 Å in the plane. It repeats 14 Å of amorphous Si₃N₄ and 12 Å of amorphous SiO₂, with no vacuum. The two glasses are one small, fully bonded network, of about 2.8 g/cm³ in the nitride and 2.3 in the oxide. 7% of the nitride's atoms are H, which its band edges and permittivity leave out. The cell is one of 48 networks that were annealed by switching bonds under a model of springs, with 11 H atoms on chosen sorts of site. The learned potential PET-MAD relaxed the lowest, and r²SCAN chose among eight for a low energy, a clean gap and a usual density. The cell was aged until 47 anneals and pushes with PET-MAD proposed nothing that r²SCAN put 0.01 eV lower. r²SCAN then relaxed its atoms and its period. A real interface has many local structures, and this is only one.", "method": "Plane-wave PAW DFT in our DFT code, with waves that fade out about a cutoff of 510 eV and end at 561, the one k-point (¼, ¼, ¼) and 0.01 eV of Gaussian smearing. The meta-GGA r²SCAN and the screened hybrid HSE06 each relaxed all the atoms, at a fixed lattice. The learned potential PET-MAD, which knows no charge, relaxed 12 starts of the bare defect and 40 with the passivant, and proposed their forms. Rough neutral single points, and then the relaxed states' orbitals, suggested which charges could be stable with the Fermi level between about -0.3 and 4.7 eV on HSE06's scale below. No charge past ±4 was tried, nor past ±2 in a cell that differs from the clean one only by an O atom or an added H. r²SCAN relaxed the likeliest forms, and any that were built by rule, with the charge +1, 0 or −1 when bare and +4, +3, +2, +1 or 0 with the passivant. In each charge that the passivated one held, it also relaxed any new form among the lowest two that another learned potential found from those forms and 32 or more distortions. For the passivated defect that search had two rounds, whose starts and forms are counted together, repeats included. The second had more and other distortions, and handed up to twice as many forms to r²SCAN. HSE06 relaxed the lowest of them, and further starts. Each charge's lowest state was then solved again with a free spin and a search for lower electronic states. A charge counts only if it stays at the defect, and its periodic images are removed by this study's own solution of Komsa and Pasquarello's model for layered dielectrics. The single points are only of the charges that HSE06 holds. So small a cell can't show a shallow level. A layer's band edges are calculated apart, in the same functional on a k-mesh, and lined up by the potential at its inner atoms. They are the bulk material's, and lack a thin layer's confinement, though a monolayer's are those of the lone sheet. A crystal's have r²SCAN's shift from spin–orbit coupling, which nothing else has, and a glass's lie in the tails of its bands. No energy has vibrations or temperature.", "known_errors": "Against 10 measured activation energies of H₂'s reaction with dangling bonds and of the H's loss, with zero-point terms, HSE06 was 0.35 eV off on average (16% of their size). That missed our marks, but beat predicting no change between like cases. The others' mean misses were: HISS 0.36 eV (17%), r²SCAN 0.39 eV (18%). At the Si and Ge of a channel, its barriers counted from H₂ in the gas were on average 0.33 eV too low (21%), and its energies to free an H atom 0.48 eV too high (18%). Some of the measured barriers count from H₂ dissolved in the oxide, which could move that first error by 0.1 eV (6%) either way. Those are all in Si, SiGe, SiC or SiO₂, and no other material's, passivant's or step's energy was checked. r²SCAN's anharmonic X–H stretches were on average 2.6% from 12 measured ones, some of them on free surfaces. That failed our check, as it did no better between like cases than predicting no change. Against 10 measured levels of dangling bonds at Si and SiC under SiO₂, HSE06 was 0.58 eV off on average (28% of the gap). That failed our check, as it did no better between like cases than predicting no change. On Si its +1/0 levels were on average 0.31 eV too low (28%), and its 0/−1 levels 0.13 eV too high (12%). On SiC those of a C adatom over a second-layer C, which may not be the measured centre, were 2.01 eV too high (62%). Against 46 measured levels of main-group defects in bulk crystals, placed in the middle of such stacks' channels, HSE06 gave a value for 43, and was 0.13 eV off on average (7% of the gap). That missed our marks, but beat predicting no change between like cases. Against 24 measured levels of transition metals placed likewise, HSE06 was 0.18 eV off on average (13% of the gap). That passed our check. Against 9 measured levels in insulators, which are less surely assigned, HSE06 gave a value for 7, and was 0.54 eV off on average (8% of the insulator's calculated gap), mostly too low. That missed our marks, but beat predicting no change between like cases. Against 36 measured valence offsets at insulators, HSE06 was 0.73 eV off on average (36% of their size), mostly too low. That missed our marks, but beat predicting no change between like cases. HSE06's isotropic hyperfine couplings were a median of 22% from 9 measured ones. That missed our marks, but beat predicting no change between like cases. This stack's HSE06 barrier for holes from amorphous Si₃N₄ into amorphous SiO₂, as a mean over its interfaces, is 0.28 eV (11%) under one laboratory's measurement. At the nitride's K centre (a dangling bond on Si with three N behind it), HSE06 had the neutral's spin on that Si, as measured, at 6 of 6 sites, and the measured negative U at 2 of 6 sites (with no value at 1). The mean of its two levels was 1.22 eV too low (27% of the gap). This is no independent check. A 4×4 k-mesh moved r²SCAN's formation energies of seven defects by up to 0.03 eV (about 1%) in a stack on Si that is 12 Å wide, and a Si vacancy's by 0.18 eV (about 5%) in one of 11 Å. The search for forms had one round unless the method says two, and it can miss a lower one, above all in a glass. After one round, a harder search put some charge over 0.1 eV lower in r²SCAN in 18 of 70 random defects, by 0.55 eV on average (19% of those formation energies) and up to 1.3. After two, a third round did so in 8 of 50 others, by 0.47 eV on average (23% of those formation energies) and up to 1.0. A state with fewer than two unpaired electrons had our DFT code's light search for lower electronic states, and its standard one lowered none of 180 such states. In 139 defects, VASP's r²SCAN levels on the same structures differed by 0.02 eV on average (0.8% of the first layer's HSE06 gap). In 73 cases drawn at random, a wider search from another seed found a passivated form over 0.1 eV lower in r²SCAN for 21, by up to 3.44 eV (74% of its binding energy). In 69 cases, VASP's r²SCAN binding energy on the same structures differed by 0.03 eV on average (0.5%).", "notes": ["The stack was built round an H atom at this site, so a larger passivant may have less room than one that was there as the insulator grew.", "In each charge the search preferred forms in which the passivant stays as a cap on that atom. One with other bonds can be lower.", "In HSE06's charge +2 the passivant has left the defect's own atoms, and bonds to N65.", "Where a charge has rebonded, that goes into its binding and reaction energies too.", "Bare: In r²SCAN charge 0 lies 0.72 eV lower, by its relaxation alone, once the defect has moved to a site nearby, which isn't counted here.", "Bare: A level within about 1 eV of an edge of amorphous Si₃N₄ may be that of a carrier which the glass traps by itself, beside the defect.", "With the passivant: In HSE06's charge +2 every held start rebonded, so that the defect left the site at which it was made, or spread into the glass. A level to a charge that stayed includes that rearrangement, which needn't be undone when the carrier returns.", "With the passivant: In r²SCAN charge +2 is the lowest in part of the gap, by its relaxation alone, once the defect has moved to a site nearby, which isn't counted here.", "With the passivant: In HSE06's charge +2 the defect's rebonding has left Si163 short of a bond, about 3 Å away and 5.4 Å into the amorphous Si₃N₄ from interface 1, Si₃N₄ under SiO₂. A carrier on such an atom counts as staying at the defect, but the place given and the model of the images don't follow it there. ", "With the passivant: A level within about 1 eV of an edge of amorphous Si₃N₄ may be that of a carrier which the glass traps by itself, beside the defect."], "conventions": "Edges, levels and orbitals count from each functional's own valence edge of amorphous Si₃N₄, where that layer comes nearest to the bare defect. A built-in field makes that edge vary with depth, which moves any energy that changes the charge. A binding energy is what it takes to remove the passivant, and a reaction energy is negative where passivation gives energy off. An energy at an edge or at mid-gap has the Fermi level there in amorphous Si₃N₄, and each defect in its lowest held charge. Atoms keep their numbers in the clean stack, added ones follow those, and z runs across the layers. Each near atom is at its periodic image nearest the defect, so a bond may cross the cell's edge. An IAO charge is an atom's charge in our DFT code's intrinsic atomic orbitals.", "band_edges_eV": {"HSE06": {"amorphous Si₃N₄": {"valence": 0.0, "conduction": 4.44}, "amorphous SiO₂": {"valence": -2.41, "conduction": 5.06}}, "HISS": {"amorphous Si₃N₄": {"valence": 0.0, "conduction": 5.27}, "amorphous SiO₂": {"valence": -2.63, "conduction": 5.91}}, "TASK": {"amorphous Si₃N₄": {"valence": 0.0, "conduction": 4.51}, "amorphous SiO₂": {"valence": -2.34, "conduction": 6.15}}, "r²SCAN": {"amorphous Si₃N₄": {"valence": 0.0, "conduction": 3.55}, "amorphous SiO₂": {"valence": -2.18, "conduction": 4.18}}}, "binding_energy_eV": {"against a free Br atom": {"with both in charge +1": {"HSE06": -0.65, "HISS": -0.73, "r²SCAN": -0.22}, "with both in charge 0": {"HSE06": 2.61, "HISS": 2.69, "r²SCAN": 2.77}, "at the valence edge": {"HSE06": 0.59, "HISS": 1.04, "r²SCAN": -0.15}, "at mid-gap": {"HSE06": 1.16, "HISS": 1.16, "r²SCAN": 1.63}, "at the conduction edge": {"HSE06": 1.42, "HISS": 1.35, "r²SCAN": 1.91}}}, "reaction_energy_at_mid-gap_eV": {"exchanging atoms with Br₂ molecules": {"HSE06": -0.03, "HISS": -0.09, "r²SCAN": -0.48}, "from HBr, giving off 1/2 H₂": {"HSE06": 0.52, "HISS": 0.47, "r²SCAN": 0.05}}, "effect on the gap of amorphous Si₃N₄": {"bare, it has a deep level in the gap; with the passivant, it has a deep level in the gap, with a charge that has rebonded": ["HSE06", "HISS", "TASK"], "bare, it has a deep level in the gap; with the passivant, it is neutral across the gap": ["r²SCAN"]}, "lowest_held_charges_as_the_Fermi_level_rises_through_that_gap": {"bare": {"HSE06": ["+1", "−1"], "HISS": ["+1", "−1"], "TASK": ["+1", "−1"], "r²SCAN": ["+1", "−1"]}, "passivated": {"HSE06": ["+2", "0"], "HISS": ["+2", "0"], "TASK": ["+2", "0"], "r²SCAN": ["0"]}}, "charge_transition_levels_eV": {"bare": {"+1/0, which are never the lowest together in HSE06": {"HSE06": 3.66, "HISS": 4.18, "TASK": 3.28, "r²SCAN": 2.92}, "+1/−1": {"HSE06": 3.46, "HISS": 4.06, "TASK": 3.2, "r²SCAN": 2.8}, "0/−1, which are never the lowest together in HSE06": {"HSE06": 3.26, "HISS": 3.93, "TASK": 3.13, "r²SCAN": 2.69}}, "passivated": {"+2/+1, which are never the lowest together in HSE06": {"HSE06": 1.24, "HISS": 1.77, "TASK": 0.64}, "+2/0": {"HSE06": 0.83, "HISS": 1.26, "TASK": 0.24}, "+1/0, which are never the lowest together in HSE06": {"HSE06": 0.41, "HISS": 0.76, "TASK": -0.17, "r²SCAN": -0.08}}}, "agreement_of_the_functionals": {"spread_of_the_binding_energy_at_mid-gap": "0.47 eV, or 41% of HSE06's binding energy", "all_give_the_reaction_with_the_elements_one_sign": true}, "bare_at_mid-gap_in_HSE06": [{"charge": "+1", "net_spin_moment_mu_B": 0, "atoms": [{"atom": "Si90", "bonds_angstrom": {"N16": 1.683, "N52": 1.692, "N7": 1.714, "N39": 1.821}, "bond_angles_degrees": [91.0, 99.0, 112.9, 113.4, 118.3, 118.5], "iao_charge": 1.48, "iao_charge_in_the_clean_stack": 1.25}], "new_bonds_angstrom": {"N39–Si90": 1.82}, "largest_move_of_a_host_atom_angstrom": {"within 5 Å": 1.02, "beyond": 0.1}, "included_correction_for_periodic_images_eV": 0.12}], "passivated_in_HSE06": [{"charge": "+2", "net_spin_moment_mu_B": 0, "atoms": [{"atom": "Br265", "bonds_angstrom": {"N65": 1.865}, "iao_charge": 0.25}, {"atom": "Si90", "bonds_angstrom": {"N16": 1.689, "N52": 1.694, "N7": 1.717, "N39": 1.818}, "bond_angles_degrees": [91.5, 94.5, 113.3, 114.5, 117.7, 120.3], "iao_charge": 1.47, "iao_charge_in_the_clean_stack": 1.25}, {"atom": "N65", "bonds_angstrom": {"Si134": 1.72, "Si121": 1.743, "Br265": 1.865}, "bond_angles_degrees": [115.1, 117.2, 120.9], "iao_charge": -0.93, "iao_charge_in_the_clean_stack": -1.12}, {"atom": "Si163", "bonds_angstrom": {"N70": 1.64, "N64": 1.676, "N4": 1.688}, "bond_angles_degrees": [112.0, 123.0, 125.0], "iao_charge": 1.5, "iao_charge_in_the_clean_stack": 1.47}], "new_bonds_angstrom": {"N39–Si90": 1.82, "N65–Br265": 1.86}, "broken_bonds_angstrom": {"N65–Si163": 3.19}, "largest_move_of_a_host_atom_angstrom": {"within 5 Å": 1.04, "beyond": 0.14}, "localised_orbitals": [{"eV": 3.07, "spin": "both", "filling": 0.0, "share_on_the_near_atoms": 0.73, "largest_shares": {"Br265": 0.38, "N65": 0.22}}], "included_correction_for_periodic_images_eV": 0.38}, {"charge": "+1", "net_spin_moment_mu_B": 1, "atoms": [{"atom": "Br265", "bonds_angstrom": {"Si90": 2.301}, "iao_charge": -0.01}, {"atom": "Si90", "bonds_angstrom": {"N52": 1.698, "N16": 1.706, "N7": 1.716, "Br265": 2.301}, "bond_angles_degrees": [93.7, 99.5, 109.3, 112.6, 117.7, 122.6], "iao_charge": 1.33, "iao_charge_in_the_clean_stack": 1.25}, {"atom": "N65", "bonds_angstrom": {"Si134": 1.803, "Si121": 1.831, "Si163": 1.975}, "bond_angles_degrees": [107.3, 116.4, 126.2], "iao_charge": -0.86, "iao_charge_in_the_clean_stack": -1.12}], "new_bonds_angstrom": {"Si90–Br265": 2.3}, "largest_move_of_a_host_atom_angstrom": {"within 5 Å": 0.17, "beyond": 0.05}, "hirshfeld_spins": {"N65": 0.49, "Br265": 0.32}, "hyperfine_couplings_MHz": [{"atom": "Br265", "isotope": "Br-79", "isotropic": 205.8, "principal_values": [-90.5, -83.7, 791.6]}, {"atom": "N65", "isotope": "N-14", "isotropic": 46.7, "principal_values": [16.7, 17.0, 106.5]}, {"atom": "Si134", "isotope": "Si-29", "isotropic": 22.9, "principal_values": [22.6, 22.9, 23.2]}, {"atom": "Si121", "isotope": "Si-29", "isotropic": 20.0, "principal_values": [19.7, 19.9, 20.4]}], "localised_orbitals": [{"eV": 1.21, "spin": "down", "filling": 0.0, "share_on_the_near_atoms": 0.81, "largest_shares": {"N65": 0.45, "Br265": 0.3}}], "included_correction_for_periodic_images_eV": 0.1}, {"charge": "0", "net_spin_moment_mu_B": 0, "atoms": [{"atom": "Br265", "bonds_angstrom": {"Si90": 2.253}, "iao_charge": -0.18}, {"atom": "Si90", "bonds_angstrom": {"N16": 1.715, "N52": 1.715, "N7": 1.745, "Br265": 2.253}, "bond_angles_degrees": [97.9, 101.1, 105.5, 108.9, 120.1, 124.4], "iao_charge": 1.31, "iao_charge_in_the_clean_stack": 1.25}], "new_bonds_angstrom": {"Si90–Br265": 2.25}, "largest_move_of_a_host_atom_angstrom": {"within 5 Å": 0.1, "beyond": 0.06}, "localised_orbitals": [{"eV": -0.14, "spin": "both", "filling": 1.0, "share_on_the_near_atoms": 0.63, "largest_shares": {"Br265": 0.21, "N9": 0.14, "N65": 0.1, "N46": 0.07}}, {"eV": 0.01, "spin": "both", "filling": 1.0, "share_on_the_near_atoms": 0.67, "largest_shares": {"Br265": 0.28, "N65": 0.21, "N9": 0.08, "N30": 0.06}}], "included_correction_for_periodic_images_eV": 0.0, "near_atoms_angstrom": {"Si90": [-0.87, 0.19, 0.69], "Br265": [0.87, -0.19, -0.69], "N52": [-0.98, 1.89, 0.46], "N16": [-2.06, -0.84, 0.03], "N7": [-0.85, -0.14, 2.41], "N31": [1.71, 1.21, 1.74], "N65": [-0.07, -2.75, 0.38], "Si186": [-1.6, 2.21, -1.15], "Si134": [-1.77, -2.46, 0.6], "Si174": [0.57, 0.7, 3.0], "N14": [-0.86, 1.65, -2.65], "Si185": [2.87, -0.1, 1.52], "Si136": [-3.22, -0.26, -1.14], "Si96": [-0.44, 2.88, 1.87], "N70": [2.6, -1.84, 1.54], "N9": [0.06, -0.88, -3.49], "N60": [3.85, -0.32, 0.07], "N39": [-3.47, 0.53, 1.91], "Si173": [-2.5, -0.02, 3.19]}}], "charges_tried_and_not_held_with_the_passivant": {"r²SCAN": {"+4": "a hole lay in the stack's own filled states, wholly or in part", "+3": "a hole lay in the stack's own filled states, wholly or in part"}}, "run_times": ["r²SCAN relaxation in our DFT code, 6 runs (263 to 264 atoms): 37 to 200 s each on 16 vCPUs (AMD EPYC).", "search of the defect's forms with the learned potential PET-MAD, 3 runs (263 to 264 atoms): 225 to 255 s each on 16 vCPUs (AMD EPYC, Intel Xeon).", "r²SCAN single point with a search for lower states in our DFT code, 4 runs (263 to 264 atoms): 88 to 193 s each on 16 vCPUs (AMD EPYC).", "r²SCAN rough single points on the proposed forms in our DFT code, 3 runs (263 to 264 atoms): 72 to 74 s each on 16 vCPUs (AMD EPYC, Intel Xeon, Intel Xeon 6975P-C).", "HSE06 relaxation in our DFT code, 4 runs (263 to 264 atoms): 22 to 23 s each on one H200.", "HSE06 single point with a search for lower states in our DFT code, 4 runs (263 to 264 atoms): 27 to 32 s each on one H200.", "HISS single point with a search for lower states in our DFT code, 4 runs (263 to 264 atoms): 44 to 62 s each on one H200.", "TASK single point with a search for lower states in our DFT code, 2 runs (263 atoms): 16 s each on one H200.", "TASK single point with a search for lower states in our DFT code, 2 runs (263 to 264 atoms): 92 to 134 s each on 16 vCPUs (AMD EPYC).", "r²SCAN relaxation in our DFT code, 10 runs (264 atoms): 10 to 23 s each on one H100.", "relaxations with a learned potential, and not DFT, 5 runs (264 atoms): 7 to 13 s each on one shared H100.", "r²SCAN single point with a search for lower states in our DFT code, 3 runs (264 atoms): 11 to 13 s each on one H100.", "HSE06 relaxation in our DFT code, 4 runs (264 atoms): 14 to 64 s each on one H100.", "HSE06 single point with a search for lower states in our DFT code, 3 runs (264 atoms): 30 to 37 s each on one H100.", "HISS single point with a search for lower states in our DFT code, 3 runs (264 atoms): 46 to 69 s each on one H100.", "TASK single point with a search for lower states in our DFT code, 3 runs (264 atoms): 11 to 16 s each on one H100."]}